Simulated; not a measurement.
{"material": "amorphous Si₆₃Zn₂₅Al₁₂ oxide", "nominal_atomic_percent": {"Al": 4.46, "O": 62.83, "Si": 23.42, "Zn": 9.29}, "how_its_cells_were_made": "The learned potential PET-MAD-S 1.6 cooled 6 melts of about 99 atoms (starting temperature 3900 to 4500 K) at 86 to 98 K/ps, with its pressure corrected to DFT's, to 45% of their starting temperature, and then to 300 K in a few ps. VASP, in r²SCAN+rVV10 without spin, then relaxed each glass's atoms and volume at 0 K. Springs kept the hot anions from pairing. So fast a quench leaves more disorder than a real glass has, and the composition may really crystallise or unmix.", "cell": "Number 1 of 6. One cell's values scatter about the glass's.", "atoms_in_the_cell": {"Al": 4, "O": 61, "Si": 23, "Zn": 9}, "structure": {"method": "A learned potential's quench, last relaxed in r²SCAN+rVV10 by our DFT code.", "cubic_cell_side_angstrom": 10.98, "positions_angstrom": {"Al": [[5.32, 0.61, 3.35], [1.71, 7.74, 8.37], [4.71, 1.0, 6.65], [1.28, 2.49, 0.92]], "O": [[10.88, 3.43, 1.46], [7.24, 0.5, 3.58], [6.31, 0.94, 10.1], [7.85, 10.3, 6.05], [8.74, 7.97, 6.95], [10.17, 6.07, 5.91], [2.62, 9.11, 1.48], [7.21, 9.62, 9.17], [5.66, 1.25, 1.77], [6.9, 5.52, 6.5], [3.01, 8.12, 4.0], [4.62, 7.51, 1.99], [4.61, 8.95, 9.53], [5.05, 5.76, 0.07], [9.56, 3.67, 10.15], [9.99, 1.13, 4.06], [0.07, 7.66, 7.94], [9.32, 5.78, 8.42], [3.16, 4.26, 6.84], [1.27, 2.31, 4.75], [0.43, 5.56, 3.63], [6.47, 7.94, 0.05], [6.37, 8.07, 5.94], [7.76, 1.87, 6.01], [6.82, 6.19, 2.03], [2.54, 6.14, 8.6], [2.02, 8.4, 9.93], [8.45, 3.39, 7.82], [4.8, 4.53, 8.84], [10.31, 1.75, 6.64], [2.32, 3.95, 0.77], [9.58, 10.14, 2.44], [10.0, 3.65, 4.94], [1.86, 10.71, 4.55], [1.88, 6.61, 0.86], [3.81, 1.16, 0.06], [8.41, 8.53, 4.32], [3.32, 2.4, 8.78], [3.68, 1.44, 3.62], [4.51, 10.05, 2.87], [1.93, 6.66, 6.16], [9.1, 7.57, 2.11], [8.64, 0.02, 10.93], [3.1, 1.27, 6.22], [5.5, 3.22, 0.02], [2.68, 10.85, 9.1], [8.39, 2.54, 1.37], [8.73, 5.54, 3.75], [4.46, 6.53, 6.71], [5.62, 0.59, 5.22], [7.24, 4.8, 9.73], [1.29, 1.75, 10.32], [4.87, 10.62, 7.65], [6.29, 7.24, 8.45], [9.04, 5.18, 1.14], [5.3, 2.63, 7.12], [1.36, 1.05, 1.96], [0.14, 8.61, 0.75], [8.42, 0.84, 8.43], [0.06, 8.56, 3.87], [2.81, 8.9, 7.44]], "Si": [[8.68, 4.47, 9.06], [10.66, 2.19, 5.06], [2.69, 1.31, 9.78], [7.26, 0.52, 5.18], [7.87, 8.68, 5.81], [6.03, 6.79, 6.9], [10.1, 5.2, 4.55], [9.85, 6.85, 7.3], [5.76, 6.89, 1.05], [4.09, 3.44, 7.87], [7.65, 0.11, 9.69], [3.74, 9.82, 8.46], [9.58, 8.68, 3.2], [5.41, 1.64, 0.27], [1.63, 8.18, 0.47], [8.42, 6.12, 2.27], [6.15, 8.45, 9.51], [9.4, 3.62, 0.82], [2.5, 1.23, 4.74], [3.02, 5.88, 7.01], [5.72, 4.56, 10.17], [8.85, 1.87, 7.3], [3.71, 8.66, 2.64]], "Zn": [[1.28, 7.15, 4.4], [2.61, 9.22, 5.55], [1.11, 5.1, 1.88], [3.08, 0.3, 1.85], [2.71, 5.4, 10.51], [0.36, 10.84, 3.23], [8.71, 1.01, 2.4], [6.83, 3.71, 6.53], [9.85, 9.78, 0.41]]}}, "density": {"method": "The volume that VASP's r²SCAN+rVV10 gave after the learned potential's quench.", "known_error": "It was 4% from the measured density (root mean square) in 45 oxide glasses and dense films.", "g_per_cm3": 2.91}, "thermal_conductivity": {"method": "Calculated by the harmonic theory of Allen and Feldman, in r²SCAN+rVV10 without spin, by our plane-wave PAW DFT code. That relaxed the cell's atoms again at its volume, to 0.003 eV/Å, and found its force constants by perturbation theory, at 500 eV and Γ. They were interpolated to 4×4×4 wavevectors, with the long-ranged forces of the Born charges. A mode's diffusivity sums its couplings to the others by the heat flux, and we gave that sum's delta function a Gaussian's standard deviation of 1.4 meV, which is four spacings of the lower half of the modes. The modes have Bose–Einstein statistics, and the structure is frozen at every temperature. Anharmonicity, the long free paths of sound waves, any electrons' heat and a film's interfaces are left out.", "known_error": "It usually reads low, and it failed its check on films. For about 55 bulk oxide glasses at room temperature, it gave a median 0.8 of the measured value, and 0.65 to 1.1 for eight in ten. About a quarter of those were measured as diffusivities, which we multiplied by our own heat capacities. For 19 oxide and nitride films the median was 0.8 too, but that range was 0.5 to 1.6, and it predicted the changes between one laboratory's films no better than assuming none. In–Zn and In–Ga–Zn oxides read 0.45 to 0.75, and no oxide of Hf or Zr could be checked. Other temperatures are nearly unchecked, and the cold values can be much lower still, as Si₃N₄'s was at 100 K.", "at_300_k_w_per_m_k": 0.908, "along_x_y_and_z_at_300_k_w_per_m_k": [0.825, 0.987, 0.911], "by_temperature_w_per_m_k": {"100 K": 0.479, "150 K": 0.649, "200 K": 0.765, "250 K": 0.847, "300 K": 0.908, "400 K": 0.99, "500 K": 1.04, "600 K": 1.08}}, "dielectric_response": {"method": "Perturbation theory in r²SCAN+rVV10 by our DFT code, on a shifted 2×2×2 mesh, with the ions' part from the harmonic modes at Γ. One soft mode can dominate that part in a cell.", "known_error": "These weren't themselves checked against measurements. In 356 oxide cells both constants were a median 2% above those of a method in VASP, whose static constant erred by about 25% against measured oxides. That one was 1.6 to 1.8 times too high for five of nine films with much La or Zr, and only 0.4 to 0.6 of the four highest measured constants, those of Nb₂O₅, SrTa₂O₆, LaLuO₃ and a bismuth borate.", "electronic_dielectric_constant": 2.48, "static_dielectric_constant": 5.92, "mean_born_charges_e": {"Al": 2.7, "O": -1.7, "Si": 3.26, "Zn": 2.01}}, "run_times": ["r²SCAN+rVV10 relaxation, perturbation theory with a field and Allen–Feldman sums in our DFT code (97 atoms): 429 s on 16 vCPUs (AMD EPYC)."]}